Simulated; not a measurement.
{"formula": "Cu2O3", "space_group": "Fdd2", "property": "Seebeck coefficient against doping and temperature", "of": {"carriers": "electrons"}, "method": {"name": "Boltzmann equation at a constant relaxation time, on r²SCAN's bands with spin–orbit coupling", "program": "The DFT code and BoltzTraP2 26.3.1", "known_error": "In our tests on 18 doped crystals with gaps under 1 eV in r²SCAN, it missed 76 measured coefficients by 24 μV/K in the median, and nine in ten by under 100."}, "notes": ["BoltzTraP2 interpolated the bands from 206 k-points that symmetry leaves distinct, and misses further points near the edges by about 1 meV.", "The undoped values hang on the gap, and the coefficient above all on the assumption that electrons and holes have the same relaxation time.", "Each mass is that of one parabolic band with as many electrons and the same conductivity or Seebeck coefficient. Those are of the electrons alone, and count the undoped crystal's own among them.", "The values without an axis are for grains of all orientations side by side.", "While one sign of carrier conducts, the coefficient depends on how the relaxation time changes with energy, and not on its length. The second set of values has scattering in proportion to the density of states, which in doped crystals missed measurements by more, nearly always falling short, and sometimes had the wrong sign.", "Doping only moves the Fermi level in the static crystal's bands, which is crude at 10²¹ per cm³. Phonon drag and polarons are left out, and whether the crystal can be so doped or so heated isn't calculated."], "caution": "Some of these results are doubtful; see the notes after them.", "structure": {"cell": {"a": 9.577, "b": 11.875, "c": 3.446}, "sites": [["Cu", "16b", 0.1165, 0.2031, 0], ["O", "8a", 0, 0, 0.0763], ["O", "16b", 0.018, 0.3318, 0.1223]], "relaxed_in": "r²SCAN", "starting_structure": "a calculated one from the Alexandria database"}, "values": {"net_doping_per_cm3": [1e+18, 1e+19, 1e+20, 1e+21], "seebeck_coefficient_microvolt_per_K": {"300 K": [-619, -432, -238, -74], "600 K": [-318, -330, -300, -129], "900 K": [-237, -238, -243, -163]}, "seebeck_coefficient_with_scattering_by_density_of_states_microvolt_per_K": {"300 K": [-579, -386, -200, -51], "600 K": [-373, -361, -268, -92], "900 K": [-258, -257, -239, -121]}, "seebeck_coefficient_by_axis_microvolt_per_K": {"a": {"300 K": [-622, -434, -239, -74], "600 K": [-330, -340, -302, -130], "900 K": [-248, -250, -251, -167]}, "b": {"300 K": [-614, -428, -237, -80], "600 K": [-307, -323, -303, -133], "900 K": [-228, -230, -239, -165]}, "c": {"300 K": [-618, -433, -238, -72], "600 K": [-311, -324, -297, -126], "900 K": [-230, -231, -237, -157]}}, "conductivity_over_relaxation_time_1e18_per_ohm_m_s": {"300 K": [0.023, 0.22, 2.2, 20], "600 K": [0.64, 0.73, 2.2, 19], "900 K": [3.5, 3.5, 4.3, 17]}, "conductivity_over_relaxation_time_by_axis_1e18_per_ohm_m_s": {"a": {"300 K": [0.027, 0.26, 2.6, 24], "600 K": [0.76, 0.87, 2.6, 22], "900 K": [4.2, 4.3, 5.3, 21]}, "b": {"300 K": [0.013, 0.12, 1.2, 11], "600 K": [0.36, 0.41, 1.2, 11], "900 K": [2.0, 2.1, 2.5, 9.8]}, "c": {"300 K": [0.028, 0.27, 2.7, 24], "600 K": [0.79, 0.9, 2.6, 22], "900 K": [4.2, 4.3, 5.3, 20]}}, "undoped_seebeck_coefficient_microvolt_per_K": {"300 K": -547, "600 K": -316, "900 K": -237}, "undoped_seebeck_coefficient_with_scattering_by_density_of_states_microvolt_per_K": {"300 K": -711, "600 K": -374, "900 K": -259}, "undoped_seebeck_coefficient_by_axis_microvolt_per_K": {"a": {"300 K": -585, "600 K": -329, "900 K": -248}, "b": {"300 K": -525, "600 K": -305, "900 K": -227}, "c": {"300 K": -522, "600 K": -309, "900 K": -229}}, "undoped_conductivity_over_relaxation_time_1e18_per_ohm_m_s": {"300 K": 0.0048, "600 K": 0.63, "900 K": 3.5}, "undoped_conductivity_over_relaxation_time_by_axis_1e18_per_ohm_m_s": {"a": {"300 K": 0.0056, "600 K": 0.75, "900 K": 4.2}, "b": {"300 K": 0.0027, "600 K": 0.36, "900 K": 2.0}, "c": {"300 K": 0.0061, "600 K": 0.78, "900 K": 4.2}}, "undoped_carriers_of_each_sign_per_cm3": {"300 K": 1.9e+17, "600 K": 2.8e+19, "900 K": 1.8e+20}, "fermi_level_above_the_conduction_band_bottom_eV": {"300 K": [-0.12, -0.06, 0.0, 0.12], "600 K": [-0.13, -0.12, -0.06, 0.1], "900 K": [-0.1, -0.09, -0.07, 0.07]}, "conductivity_mass_in_electron_masses": {"300 K": [1.3, 1.3, 1.3, 1.4], "600 K": [1.4, 1.4, 1.4, 1.5], "900 K": [1.6, 1.6, 1.6, 1.7]}, "seebeck_mass_in_electron_masses": {"300 K": [2.9, 2.9, 2.9, 2.6], "600 K": [2.6, 2.6, 2.6, 2.5], "900 K": [2.5, 2.5, 2.5, 2.4]}, "highest_power_factor_over_relaxation_time_1e10_W_per_m_K2_s": {"300 K": 15, "600 K": 32, "900 K": 45}, "doping_at_that_power_factor_per_cm3": {"300 K": 3e+20, "600 K": 7e+20, "900 K": 1e+21}, "seebeck_coefficient_at_that_power_factor_microvolt_per_K": {"300 K": -154, "600 K": -160, "900 K": -163}, "gap_of_these_bands_eV": 0.41}, "ground_state": {"method": "r²SCAN", "program": "dft", "energy_above_hull_meV_per_atom": 73, "magnetic_order": "none"}, "notes_on_the_results": {"notes": ["The undoped crystal's own electrons and holes change the coefficient by 10 μV/K or more up to 10¹⁸ per cm³ at 300 K, up to 10²⁰ at 600 K and up to 10²⁰ at 900 K, and the second set's often at heavier doping and lower temperature too. Those values hang on the gap, and on giving electrons and holes the same relaxation time. r²SCAN usually makes a gap too narrow. HSE06 gives these bands a gap of 1.52 eV.", "The bands have a gap of 0.41 eV, against a gap of 0.42 eV without spin–orbit coupling.", "Within 0.3 eV of their bottom, the conduction bands have minima at a point near k = (1, 0.67, 0.23) (4 valleys). Here k is in the reciprocal axes of the conventional cell. Valleys with a barrier of under 15 meV between them count as one.", "The highest power factor is sought among the dopings of 10¹⁷ to 10²¹ per cm³ that give the coefficient the carriers' own sign, and leave the Fermi level within 0.5 eV of the gap. At 900 K it is still rising at one of those limits.", "The remaining notes are on the crystal's structure and ground state.", "In r²SCAN, a gap as narrow as this crystal's is often half the real one, or less."]}, "run_times": {"this_property": ["r²SCAN+SOC single point with band energies, 2 runs (10 atoms, 192 k-points): 12 s (bands at 82 k-points) and 13 s (bands at 152 k-points) on 16 vCPUs (AMD EPYC).", "BoltzTraP2, band interpolation and Boltzmann transport (10 atoms, 22 bands, 206 irreducible k-points): 11 s on 4 vCPUs (AMD EPYC).", "BoltzTraP2, band interpolation and search for valleys (10 atoms, 22 bands, 206 irreducible k-points): 5 s on 4 vCPUs (AMD EPYC).", "Together these used 7.7 vCPU-minutes."]}}